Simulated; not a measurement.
{"material": "amorphous Ta₀.₆Sc₀.₄O₂.₁ on GaN", "family": "amorphous insulators on GaN and silicon carbide", "design": {"channel": "GaN", "host": "Ta", "guest": "Sc", "share": 0.4, "nitrogen": 0}, "what": "one cell of amorphous Ta₀.₆Sc₀.₄O₂.₁", "formula": "Sc13Ta19O67", "method": "Quenched from the melt with the learned potential PET-MAD, which also gave the vibrations, and relaxed with its cell in r²SCAN (our DFT code). The gap with vibrations is from one snapshot, so its difference from the gap at rest is noisy. A gap is at Γ. It passes over one filled level for every 20 anions, and up to as many empty ones that are spread over fewer than ten atoms. The optical permittivity is from r²SCAN in VASP.", "check_against_measurements": {"summary": "Barriers for holes were compared with 18 photoemission values from three groups, mostly of simple oxides on GaN. A change of insulator within one group's values was 0.63 eV off, against 1.03 eV for predicting no change, but among the metal oxides alone it was hardly better than predicting no change. Barriers for electrons failed the same check (1.6 eV off, no better than no change), and oxynitrides, the interface's own dipole and the other properties are unchecked.", "properties": {"barrier for holes": {"bar": "missed, with an error in a change of 0.63 eV, where 0.5 was allowed and predicting no change gives 1.03", "least_change_taken_as_resolved": "0.65 eV"}}, "failed": {"barrier for electrons": "an error in a change of 1.63 eV, against a bar of 0.50 and 1.60 for predicting no change"}}, "known_limit": "Against 12 measured cases on GaN and SiC, ten of this method's conduction edges were within about 0.8 eV, as often high as low. MgO's was about 3 eV too low, and that of an oxide of Al and Ti 1.5 eV too high. So a change in the barrier for electrons between insulators was no better than predicting none.", "caveats": ["By our own rule, a cell is partly crystallised if its cations' strongest Bragg peak is over half a perfect crystal's. Glassy ones have 0.15 to 0.4 of it, and some lie between.", "The hybrid's gaps of these glasses can miss those of real films by about 2 eV either way. Silica's is 9.9 eV against a measured 8.9 (Afanas'ev and Stesmans, 2000), and MgO's barriers on GaN are 2.3 eV for holes and 0.1 for electrons, against a measured 1.2 and 2.8 (Supardan and colleagues, 2019)."], "quench_ps": 14.4, "partly_crystallised": false, "density_g_cm3": 6.1, "optical_permittivity_zz": 3.961, "gap_ev": {"r2scan": 4.26, "hse06": 5.38, "dielectric_dependent_pbe0": 6.173, "dielectric_dependent_pbe0_with_vibrations": 5.889}, "cations": {"Sc": {"anions_around": 6.0, "median_bond_angstrom": 2.118}, "Ta": {"anions_around": 5.684, "median_bond_angstrom": 1.966}}, "largest_force_left_ev_angstrom": 0.051, "structure_from_learned_potential": {"lattice_angstrom": [[11.127, 0.0, 0.0], [0.0, 11.127, 0.0], [0.0, 0.0, 11.127]], "sites_fractional": [["O", 0.121, 0.3645, 0.7969], ["Sc", 0.8202, 0.8405, 0.401], ["Ta", 0.369, 0.5809, 0.1648], ["Sc", 0.1592, 0.1708, 0.6428], ["O", 0.5138, 0.512, 0.0966], ["O", 0.9617, 0.0097, 0.9803], ["O", 0.1177, 0.8361, 0.8962], ["Sc", 0.6134, 0.8355, 0.1309], ["Sc", 0.3383, 0.153, 0.9265], ["O", 0.4315, 0.6296, 0.3207], ["O", 0.4963, 0.8307, 0.4458], ["O", 0.1692, 0.0238, 0.5372], ["Ta", 0.5939, 0.2047, 0.7219], ["Ta", 0.4801, 0.3316, 0.0932], ["O", 0.8479, 0.543, 0.9305], ["O", 0.8776, 0.3412, 0.745], ["O", 0.7087, 0.1645, 0.858], ["O", 0.5011, 0.1565, 0.0139], ["Ta", 0.396, 0.8132, 0.7066], ["O", 0.1048, 0.5817, 0.3575], ["Ta", 0.5304, 0.5226, 0.7177], ["Sc", 0.287, 0.8028, 0.0179], ["O", 0.7844, 0.1432, 0.1246], ["O", 0.3276, 0.4218, 0.1911], ["O", 0.8956, 0.6899, 0.3162], ["O", 0.6575, 0.0628, 0.6479], ["O", 0.5998, 0.3789, 0.7722], ["O", 0.0162, 0.6549, 0.1279], ["O", 0.6794, 0.7695, 0.3003], ["Ta", 0.4241, 0.1215, 0.2763], ["O", 0.7905, 0.2363, 0.3324], ["O", 0.8464, 0.48, 0.1645], ["Ta", 0.7616, 0.6132, 0.2462], ["O", 0.238, 0.7175, 0.1943], ["O", 0.7101, 0.8187, 0.56], ["O", 0.0255, 0.1543, 0.1868], ["O", 0.3412, 0.9807, 0.2798], ["Ta", 0.1298, 0.8674, 0.5397], ["O", 0.4605, 0.9521, 0.6445], ["O", 0.0221, 0.1264, 0.7747], ["O", 0.5818, 0.0225, 0.1924], ["O", 0.6889, 0.5641, 0.6143], ["Ta", 0.1231, 0.0124, 0.8965], ["O", 0.3582, 0.3384, 0.9612], ["O", 0.7543, 0.0063, 0.4423], ["O", 0.2379, 0.0577, 0.7801], ["Sc", 0.2443, 0.4794, 0.8931], ["O", 0.8452, 0.792, 0.8496], ["O", 0.1367, 0.4398, 0.0406], ["Sc", 0.7319, 0.713, 0.7184], ["O", 0.0582, 0.8895, 0.1927], ["O", 0.0533, 0.3569, 0.2621], ["Ta", 0.5977, 0.9542, 0.5295], ["O", 0.1451, 0.1855, 0.9675], ["O", 0.6352, 0.3432, 0.0252], ["O", 0.0245, 0.8465, 0.675], ["O", 0.4589, 0.153, 0.7887], ["O", 0.942, 0.4668, 0.4861], ["O", 0.9406, 0.33, 0.0083], ["Sc", 0.1697, 0.2836, 0.1267], ["O", 0.8202, 0.9601, 0.2441], ["O", 0.6651, 0.9413, 0.9882], ["O", 0.5555, 0.0776, 0.4078], ["O", 0.5493, 0.2504, 0.2337], ["O", 0.3582, 0.2161, 0.3998], ["Ta", 0.0794, 0.7249, 0.2865], ["Ta", 0.9909, 0.7371, 0.8049], ["Ta", 0.385, 0.3394, 0.5186], ["Ta", 0.9566, 0.0095, 0.1469], ["O", 0.3088, 0.6154, 0.0039], ["Sc", 0.3685, 0.8088, 0.3136], ["O", 0.4439, 0.7844, 0.1313], ["O", 0.0693, 0.5995, 0.8857], ["Sc", 0.679, 0.5189, 0.9817], ["O", 0.5137, 0.7041, 0.6551], ["Sc", 0.8868, 0.2958, 0.1909], ["O", 0.2526, 0.4315, 0.4556], ["Sc", 0.5576, 0.6439, 0.4569], ["O", 0.0812, 0.2675, 0.515], ["O", 0.6215, 0.6154, 0.8376], ["Ta", 0.9917, 0.2788, 0.8488], ["O", 0.3035, 0.2812, 0.6455], ["O", 0.2116, 0.794, 0.4039], ["O", 0.5392, 0.2666, 0.5709], ["O", 0.001, 0.8402, 0.4269], ["O", 0.3906, 0.8202, 0.869], ["O", 0.247, 0.7793, 0.6402], ["Ta", 0.6619, 0.1045, 0.0055], ["O", 0.6684, 0.5368, 0.3569], ["O", 0.4726, 0.4948, 0.5482], ["O", 0.6959, 0.6678, 0.0959], ["Ta", 0.085, 0.4066, 0.4213], ["Ta", 0.7063, 0.0969, 0.3019], ["Sc", 0.8486, 0.4763, 0.6298], ["O", 0.2547, 0.9889, 0.0045], ["O", 0.9037, 0.6367, 0.6901], ["O", 0.3317, 0.1963, 0.1498], ["O", 0.3758, 0.5282, 0.7762], ["Ta", 0.9838, 0.5243, 0.0291]]}, "structure_after_r2scan": {"lattice_angstrom": [[11.098, -0.008, -0.11], [-0.008, 10.938, 0.341], [-0.11, 0.341, 11.436]], "sites_fractional": [["O", 0.1323, 0.3812, 0.8021], ["Sc", 0.8218, 0.8383, 0.3968], ["Ta", 0.3912, 0.5839, 0.1654], ["Sc", 0.1528, 0.1613, 0.6439], ["O", 0.5319, 0.5138, 0.0941], ["O", 0.951, 0.0297, 0.9828], ["O", 0.0798, 0.8503, 0.884], ["Sc", 0.6235, 0.8518, 0.1409], ["Sc", 0.3364, 0.1551, 0.9256], ["O", 0.4439, 0.6232, 0.3199], ["O", 0.4994, 0.8185, 0.4491], ["O", 0.1588, 0.0093, 0.5554], ["Ta", 0.5847, 0.182, 0.7128], ["Ta", 0.4826, 0.3323, 0.0895], ["O", 0.8731, 0.5989, 0.9389], ["O", 0.8844, 0.3559, 0.7548], ["O", 0.7131, 0.1735, 0.8394], ["O", 0.5013, 0.1618, 0.0153], ["Ta", 0.3975, 0.811, 0.7103], ["O", 0.0979, 0.5843, 0.371], ["Ta", 0.5276, 0.5166, 0.7177], ["Sc", 0.308, 0.8097, 0.0248], ["O", 0.7821, 0.1516, 0.1206], ["O", 0.3531, 0.4195, 0.1896], ["O", 0.8988, 0.697, 0.3011], ["O", 0.6555, 0.0389, 0.6498], ["O", 0.5709, 0.3574, 0.7568], ["O", 0.0399, 0.6459, 0.1404], ["O", 0.6759, 0.7566, 0.3092], ["Ta", 0.4172, 0.119, 0.2821], ["O", 0.7886, 0.2365, 0.323], ["O", 0.84, 0.4871, 0.1506], ["Ta", 0.7648, 0.6138, 0.2465], ["O", 0.2486, 0.7197, 0.2029], ["O", 0.7159, 0.8079, 0.5473], ["O", 0.0179, 0.1541, 0.1875], ["O", 0.3293, 0.9794, 0.2878], ["Ta", 0.129, 0.8487, 0.5432], ["O", 0.4473, 0.9498, 0.6252], ["O", 0.0209, 0.1401, 0.7803], ["O", 0.5635, 0.0134, 0.2093], ["O", 0.6765, 0.5581, 0.6061], ["Ta", 0.1117, 0.017, 0.9014], ["O", 0.3675, 0.345, 0.9579], ["O", 0.748, 0.0026, 0.4335], ["O", 0.2326, 0.0678, 0.793], ["Sc", 0.2513, 0.4944, 0.8972], ["O", 0.8258, 0.8065, 0.8192], ["O", 0.1527, 0.4378, 0.0465], ["Sc", 0.7231, 0.7104, 0.7107], ["O", 0.0413, 0.8891, 0.1884], ["O", 0.0461, 0.3621, 0.259], ["Ta", 0.5966, 0.9448, 0.5249], ["O", 0.142, 0.194, 0.9712], ["O", 0.6447, 0.3405, 0.0207], ["O", 0.0274, 0.8029, 0.6673], ["O", 0.4606, 0.1264, 0.7969], ["O", 0.9332, 0.4628, 0.4824], ["O", 0.9451, 0.3473, 0.007], ["Sc", 0.1637, 0.2742, 0.1293], ["O", 0.801, 0.9566, 0.2365], ["O", 0.6694, 0.9674, 0.0025], ["O", 0.5505, 0.0782, 0.4106], ["O", 0.5551, 0.2406, 0.2298], ["O", 0.3561, 0.2191, 0.3949], ["Ta", 0.089, 0.7299, 0.2895], ["Ta", 0.9688, 0.7243, 0.8126], ["Ta", 0.3801, 0.3373, 0.5154], ["Ta", 0.9396, 0.015, 0.1434], ["O", 0.3169, 0.6233, 0.0131], ["Sc", 0.3715, 0.8038, 0.3194], ["O", 0.4546, 0.786, 0.1334], ["O", 0.0865, 0.6042, 0.8967], ["Sc", 0.7015, 0.53, 0.994], ["O", 0.5307, 0.7149, 0.6779], ["Sc", 0.8816, 0.3009, 0.1871], ["O", 0.2446, 0.4241, 0.4454], ["Sc", 0.5761, 0.6347, 0.4501], ["O", 0.0728, 0.2606, 0.5139], ["O", 0.6423, 0.581, 0.8344], ["Ta", 0.0046, 0.2929, 0.8551], ["O", 0.2995, 0.274, 0.6395], ["O", 0.2154, 0.7908, 0.406], ["O", 0.5325, 0.2509, 0.5641], ["O", 0.0031, 0.8354, 0.4239], ["O", 0.3833, 0.834, 0.8667], ["O", 0.2576, 0.7624, 0.6361], ["Ta", 0.6665, 0.1354, 0.991], ["O", 0.6815, 0.5227, 0.3584], ["O", 0.4629, 0.493, 0.5536], ["O", 0.7003, 0.6827, 0.0995], ["Ta", 0.0744, 0.4036, 0.4167], ["Ta", 0.6936, 0.101, 0.296], ["Sc", 0.8396, 0.4727, 0.6221], ["O", 0.245, 0.9866, 0.0085], ["O", 0.8884, 0.6211, 0.7006], ["O", 0.3329, 0.1973, 0.1472], ["O", 0.3789, 0.5502, 0.7807], ["Ta", 0.0023, 0.5308, 0.0373]]}, "run_times": ["r²SCAN and HSE06 on the channel's crystal in our DFT code (4 atoms): 11 s on 16 vCPUs (Intel Xeon).", "melt, quench and vibrations of the glass with PET-MAD, 6 runs (99 atoms): 2,067 to 2,148 s each on 4 vCPUs (AMD EPYC).", "r²SCAN relaxation of the glass in our DFT code, 6 runs (99 atoms): 135 to 538 s each on 16 vCPUs (AMD EPYC, Intel Xeon).", "levels of the glass in our DFT code, once with HSE06 and twice with dielectric-dependent PBE0, 6 runs (99 atoms): 218 to 419 s each on 16 vCPUs (AMD EPYC).", "melt and quench of the insulator on the channel with PET-MAD, 10 runs (282 atoms): 587 to 1,859 s each on 16 vCPUs (AMD EPYC, Intel Xeon).", "r²SCAN relaxation of the stack in our DFT code, 10 runs (372 atoms): 340 to 882 s each on 16 vCPUs (AMD EPYC, Intel Xeon)."]}